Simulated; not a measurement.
{"formula": "KF", "space_group": "Fm-3m", "property": "relaxed structure and ground state", "method": {"name": "SCAN", "program": "VASP 6.6.1", "in_general": "The crystal is relaxed with density functional theory in VASP, a plane-wave PAW code, using SCAN, a meta-GGA functional, with spin. DFT starts from a learned potential's guess (PET-MAD or PET-OMat) where that lies near the starting structure, and from the starting structure too where the guess goes far. A few collinear magnetic orders are tried wherever a moment survives, and the relaxation keeps the starting symmetry unless such an order lowers it. All this is at 0 K, for perfectly ordered crystals, without zero-point energy, spin–orbit coupling, a Hubbard U or long-range dispersion forces. VASP gives the energies, forces and stresses, and our own optimiser moves the atoms and the cell, with the stress corrected for the finite cutoff."}, "structure": {"cell": {"a": 5.285}, "sites": [["K", "4a", 0, 0, 0], ["F", "4b", 0.5, 0.5, 0.5]], "relaxed_in": "SCAN", "starting_structure": "a measured one from the Crystallography Open Database", "before_relaxation": {"space_group": "Fm-3m", "cell": {"a": 5.347}, "sites": [["K", "4a", 0, 0, 0], ["F", "4b", 0.5, 0.5, 0.5]]}}, "values": {"volume_Å3_per_atom": 18.45, "density_g_per_cm3": 2.61, "formation_energy_eV_per_atom": -2.955, "band_gap_eV": 6.92, "least_direct_gap_eV": 6.92, "magnetic_order": "none"}, "measured": ["Measured at an unlisted temperature: a = 5.347 Å (Wyckoff, Crystal Structures, volume 1, 1963; COD 9008652). The relaxed volume is 3.4% smaller."], "notes_on_the_results": {"notes": ["Relaxed KF: space group Fm-3m, 2 atoms in the primitive cell, 18.45 Å³ per atom, 2.61 g/cm³", "Neighbours: K has 6 F at 2.64 Å [KF₆ octahedron]. F has 6 K at 2.64 Å. The shortest K–K distance is 3.74 Å.", "Formation energy: −2.955 eV per atom, from bcc K (space group Im-3m) and F₂ molecules.", "Magnetism: no moments survive from a start with parallel spins.", "Band gap (SCAN): 6.92 eV, direct, at Γ."]}, "run_times": {"this_calculation": ["VASP, SCAN single point, 2 runs (2 atoms): 18 s (5×5×5 k-mesh, spin-polarised, light settings) and 19 s (8×8×8 k-mesh) on 4 vCPUs (AMD EPYC).", "The learned potential PET-OMat, finite-difference Hessian to precondition DFT's relaxation (2 atoms): 10 s on 4 vCPUs (AMD EPYC).", "VASP, SCAN relaxation (2 atoms, 5×5×5 k-mesh, 2 steps): 24 s on 4 vCPUs (AMD EPYC).", "VASP, SCAN single point with band energies (2 atoms, 6×6×6 k-mesh, bands at 70 k-points): 40 s on 4 vCPUs (AMD EPYC).", "Together these used 7.4 vCPU-minutes."]}}